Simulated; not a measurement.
{"formula": "Ba2MgRh", "space_group": "R3m", "property": "plasma frequency and Fermi velocity", "method": {"name": "r²SCAN+rVV10", "program": "The DFT code and BoltzTraP2 26.3.1", "known_error": "In our tests on 28 metals, its plasma frequencies missed the measured ones by 13% in the median and were mostly too high, most of all in the magnets Fe and FeSn, at 1.7 and 2.6 times the measured."}, "notes": ["BoltzTraP2 interpolated the bands from 396 irreducible k-points. The sums over the Fermi surface are at 300 K, without spin–orbit coupling. The plasma frequency is Drude's, unscreened. All electrons are taken to have one mean free path λ, which isn't calculated. Correlations that make electrons heavier are left out.", "These are the figures of the magnetic order that is given, and can change much with that order.", "The remaining notes are on the crystal's structure and ground state.", "r²SCAN+rVV10 can give a metal moments that are too large, or that the real one lacks, and can choose the wrong order."], "caution": "The crystal's structure or ground state is in some doubt; see the notes after the results.", "structure": {"cell": {"a": 4.582, "c": 25.166}, "sites": [["Ba", "3a", 0, 0, 0], ["Ba", "3a", 0, 0, 0.1723], ["Mg", "3a", 0, 0, 0.4196], ["Rh", "3a", 0, 0, 0.7534]], "relaxed_in": "r²SCAN+rVV10", "starting_structure": "a calculated one from the Alexandria database"}, "values": {"plasma_frequency_eV": 2.46, "rms_fermi_velocity_1e5_m_per_s": 3.6, "resistivity_times_mean_free_path_1e-16_ohm_m2": 31.5, "lowest_plasma_frequency_eV": 2.28, "highest_plasma_frequency_eV": 2.54, "resistivity_times_mean_free_path_along_best_axis_1e-16_ohm_m2": 29.3, "resistivity_times_mean_free_path_along_worst_axis_1e-16_ohm_m2": 37.0, "spin_polarisation_of_current_percent": -5}, "ground_state": {"method": "r²SCAN+rVV10", "program": "dft", "energy_above_hull_meV_per_atom": 88, "magnetic_order": "ferromagnetic", "kind_of_order_is_decided_in_this_method": false}, "notes_on_the_results": {"notes": ["The plasma frequency is 2.54 eV in the ab plane and 2.28 along c, with a root mean square of 2.46.", "The resistivity times λ is 29.3 × 10⁻¹⁶ Ω m² in the ab plane and 37.0 along c, with a harmonic mean of 31.5.", "The mean plasma frequency is 1.69 eV for the majority spin and 1.78 eV for the minority spin, which add in squares. In these sums the two spins have 0.32 and 0.37 states per eV and atom, with root-mean-square velocities of 3.63 and 3.56 × 10⁵ m/s. With one relaxation time, the current's spin polarisation is 5%, in favour of the minority spin.", "The remaining notes are on the crystal's structure and ground state.", "The magnetic order is undecided, since no order with opposed spins was tried."]}, "run_times": {"this_property": ["r²SCAN+rVV10 single point with band energies, 5 runs (4 atoms, 1,728 k-points, spin-polarised): from 26 s (bands at 58 k-points) to 40 s (bands at 396 k-points) on 16 vCPUs (AMD EPYC), summing to 2.9 min.", "BoltzTraP2, band interpolation and Boltzmann transport, 3 runs (4 atoms, 5 bands): from 5 s (58 irreducible k-points) to 5 s (396 irreducible k-points) on 4 vCPUs (Intel Xeon), summing to 15 s.", "Together these used 48 vCPU-minutes."]}}